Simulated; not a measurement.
{"formula": "AgHg2AlSe4", "space_group": "I-42m", "property": "Seebeck coefficient against doping and temperature", "of": {"carriers": "electrons"}, "method": {"name": "Boltzmann equation at a constant relaxation time, on HSE06's bands with spin–orbit coupling, as our own script fitted them to its levels and r²SCAN's", "program": "The DFT code and BoltzTraP2 26.3.1", "known_error": "In our tests on 16 doped crystals with gaps under 1 eV in r²SCAN, it missed 66 measured coefficients by 20 μV/K in the median, and nine in ten by under 70."}, "notes": ["BoltzTraP2 interpolated the bands from 211 k-points that symmetry leaves distinct, and misses further points near the edges by about 2 meV.", "Each mass is that of one parabolic band with as many electrons and the same conductivity or Seebeck coefficient. Those are of the electrons alone, and count the undoped crystal's own among them.", "The values without an axis are for grains of all orientations side by side.", "While one sign of carrier conducts, the coefficient depends on how the relaxation time changes with energy, and not on its length. The second set of values has scattering in proportion to the density of states, which in doped crystals missed measurements by more, nearly always falling short, and sometimes had the wrong sign.", "The highest power factor is sought among the dopings of 10¹⁷ to 10²¹ per cm³ that give the coefficient the carriers' own sign, and leave the Fermi level within 0.5 eV of the gap.", "Doping only moves the Fermi level in the static crystal's bands, which is crude at 10²¹ per cm³. Phonon drag and polarons are left out, and whether the crystal can be so doped or so heated isn't calculated.", "The remaining notes are on the crystal's structure and ground state.", "r²SCAN+rVV10 puts Cu's and Ag's filled d levels too high, so such a compound's gap is typically 0.6 to 1.1 eV too narrow, and can close."], "caution": "Some of these results are doubtful; see the notes after them.", "structure": {"cell": {"a": 6.065, "c": 11.549}, "sites": [["Ag", "2a", 0, 0, 0], ["Hg", "4d", 0, 0.5, 0.25], ["Al", "2b", 0, 0, 0.5], ["Se", "8i", 0.233, 0.233, 0.3857]], "relaxed_in": "r²SCAN+rVV10", "starting_structure": "a calculated one from the Alexandria database"}, "values": {"net_doping_per_cm3": [1e+18, 1e+19, 1e+20, 1e+21], "seebeck_coefficient_microvolt_per_K": {"300 K": [-198, -65, null, null], "600 K": [-288, -122, null, null], "900 K": [-344, -168, null, null]}, "seebeck_coefficient_with_scattering_by_density_of_states_microvolt_per_K": {"300 K": [-148, -31, null, null], "600 K": [-228, -69, null, null], "900 K": [-279, -105, null, null]}, "seebeck_coefficient_by_axis_microvolt_per_K": {"a": {"300 K": [-198, -65, null, null], "600 K": [-288, -122, null, null], "900 K": [-344, -168, null, null]}, "c": {"300 K": [-199, -65, null, null], "600 K": [-289, -123, null, null], "900 K": [-345, -169, null, null]}}, "conductivity_over_relaxation_time_1e18_per_ohm_m_s": {"300 K": [0.27, 2.3, null, null], "600 K": [0.25, 2.2, null, null], "900 K": [0.22, 2.0, null, null]}, "conductivity_over_relaxation_time_by_axis_1e18_per_ohm_m_s": {"a": {"300 K": [0.28, 2.4, null, null], "600 K": [0.25, 2.2, null, null], "900 K": [0.23, 2.1, null, null]}, "c": {"300 K": [0.25, 2.2, null, null], "600 K": [0.23, 2.0, null, null], "900 K": [0.21, 1.9, null, null]}}, "undoped_seebeck_coefficient_microvolt_per_K": {"600 K": -620, "900 K": -409}, "undoped_seebeck_coefficient_with_scattering_by_density_of_states_microvolt_per_K": {"600 K": -736, "900 K": -467}, "undoped_seebeck_coefficient_by_axis_microvolt_per_K": {"a": {"600 K": -635, "900 K": -418}, "c": {"600 K": -587, "900 K": -389}}, "undoped_conductivity_over_relaxation_time_1e18_per_ohm_m_s": {"600 K": 0.00069, "900 K": 0.027}, "undoped_conductivity_over_relaxation_time_by_axis_1e18_per_ohm_m_s": {"a": {"600 K": 0.00071, "900 K": 0.027}, "c": {"600 K": 0.00066, "900 K": 0.026}}, "undoped_carriers_of_each_sign_per_cm3": {"600 K": 2500000000000000.0, "900 K": 1.1e+17}, "fermi_level_above_the_conduction_band_bottom_eV": {"300 K": [0.02, 0.16, null, null], "600 K": [-0.04, 0.14, null, null], "900 K": [-0.11, 0.11, null, null]}, "conductivity_mass_in_electron_masses": {"300 K": [0.1, 0.12, null, null], "600 K": [0.11, 0.13, null, null], "900 K": [0.13, 0.14, null, null]}, "seebeck_mass_in_electron_masses": {"300 K": [0.094, 0.1, null, null], "600 K": [0.1, 0.11, null, null], "900 K": [0.11, 0.11, null, null]}, "highest_power_factor_over_relaxation_time_1e10_W_per_m_K2_s": {"300 K": 1.2, "600 K": 3.2, "900 K": 5.9}, "doping_at_that_power_factor_per_cm3": {"300 K": 3e+18, "600 K": 8e+18, "900 K": 2e+19}, "seebeck_coefficient_at_that_power_factor_microvolt_per_K": {"300 K": -134, "600 K": -133, "900 K": -132}, "gap_of_these_bands_eV": 0.93}, "ground_state": {"method": "r²SCAN+rVV10", "program": "dft", "energy_above_hull_meV_per_atom": 17, "magnetic_order": "none"}, "notes_on_the_results": {"notes": ["The bands are r²SCAN's, corrected by a fit to HSE06's own levels at 36 k-points. Near the edges the fit misses a point that is left out of it by about 5 meV, on average.", "The bands have a gap of 0.93 eV, against a gap of 0.41 eV in r²SCAN with spin–orbit coupling. HSE06 was made self-consistent on a thin k-mesh, which can widen a narrow gap by about 0.05 eV.", "Within 0.3 eV of their bottom, the conduction bands have minima at Γ (one valley).", "The undoped values hang on the gap, and the coefficient above all on the assumption that electrons and holes have the same relaxation time. At 600 K they hold only for a perfect crystal, since a real one's defects can outnumber so few carriers. At 600 K the coefficient can be tens of μV/K off, since the sums count no state over 18 kT from the Fermi level. At 300 K the gap is too wide for the sums to give them.", "A null Seebeck coefficient at one doping is where the Fermi level would lie over 0.5 eV beyond the gap, which wasn't calculated."]}, "run_times": {"this_property": ["r²SCAN single point, 2 runs (8 atoms): 12 s (75 k-points) and 18 s (200 k-points) on 4 vCPUs (AMD EPYC).", "r²SCAN single point with band energies, 4 runs (8 atoms, 5×5×5 k-mesh): from 13 s (bands at 3 k-points) to 31 s (bands at 70 k-points) on 4 vCPUs (AMD EPYC), summing to 72 s.", "r²SCAN+SOC single point with band energies, 7 runs (8 atoms, 5×5×5 k-mesh): from 13 s (bands at 5 k-points) to 49 s (bands at 112 k-points) on 16 vCPUs (AMD EPYC), summing to 2.9 min.", "r²SCAN+SOC single point with band energies (8 atoms, 5×5×5 k-mesh, bands at 2 k-points): 30 s on 4 vCPUs (AMD EPYC).", "Gaussian-process model of a hybrid's correction to the bands, 3 runs: 2 s each on 4 vCPUs (AMD EPYC), summing to 6 s.", "HSE06+SOC single point with band energies, 2 runs (8 atoms, 16 k-points, light settings): 3.5 min (bands at 13 k-points) and 5.0 min (bands at 18 k-points) on 16 vCPUs (AMD EPYC).", "BoltzTraP2, band interpolation and Boltzmann transport (8 atoms, 10 bands, 211 irreducible k-points): 13 s on 4 vCPUs (AMD EPYC).", "BoltzTraP2, band interpolation and search for valleys (8 atoms, 10 bands, 211 irreducible k-points): 15 s on 4 vCPUs (AMD EPYC).", "Together these used 3.2 vCPU-hours."]}}